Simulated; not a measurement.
{"formula": "La8MgZn2", "space_group": "C2/m", "property": "optical response and colour of a metal", "method": {"name": "r²SCAN", "program": "dft", "known_error": "In our tests on 21 metals, its reflectance near 633 nm missed the measured one by 4 percentage points in the median, but by 19 to 28 in copper, TiN and AuAl₂, and in an earlier test by 38 in VN."}, "notes": ["The spectrum is that of independent particles, without local fields or spin–orbit coupling. The free electrons' damping isn't calculated, but taken as 0.1 eV. The transitions between bands are smeared by 0.1 eV, and their lifetimes, which would smooth peaks and dips, are left out.", "A reflectance is a flat surface's at normal incidence, and the colour is that of its mirror reflection in daylight. They and ε are means over polarisations. The film is free-standing and has that mean ε, and the sunlight is AM1.5G. The sphere is far smaller than the wavelength, and a value for a range is a mean over photon energy.", "r²SCAN misplaces the f levels of La, so the transitions from or to them are unreliable.", "The lowest plasmon is taken as the first energy at which ε₁ rises through zero with an ε₂ under 2, or under 5 if that zero is sharp. The strongest peak of energy loss can lie far higher. Over 8 eV ε₁ often grazes zero, so the plasmon can be many eV wide, and another zero could have counted. Its energy hasn't been tested against measurement."], "structure": {"cell": {"a": 16.814, "b": 5.542, "c": 8.887, "beta": 120.65}, "sites": [["La", "4i", 0.1024, 0, 0.46], ["La", "4i", 0.1853, 0, 0.9622], ["La", "4i", 0.3518, 0, 0.7829], ["La", "4i", 0.4274, 0, 0.2718], ["Mg", "2a", 0, 0, 0], ["Zn", "4i", 0.2702, 0, 0.373]], "relaxed_in": "r²SCAN", "starting_structure": "a calculated one from the Alexandria database"}, "values": {"unscreened_plasma_energy_of_free_electrons_eV": 2.42, "least_unscreened_plasma_energy_over_polarisations_eV": 2.09, "polarisation_of_plasmon_and_onset": "in the direction in which the crystal conducts best", "lowest_plasmon_eV": 10.56, "interband_onset_eV": null, "reflectance_percent": {"450 nm": 67, "550 nm": 69, "633 nm": 69, "650 nm": 68}, "permittivity_at_633_nm": {"ε1": -13, "ε2": 24}, "interband_ε2": {"0.5 eV": 97, "0.75 eV": 62, "1 eV": 53, "1.25 eV": 44, "1.5 eV": 34, "2 eV": 23, "3 eV": 8.5, "5 eV": 4.0}, "plasmonic_quality_−ε1/ε2_at_633_nm": 0.57, "colour_CIELAB": {"L*": 87, "a*": -1, "b*": 2, "C*": 2}, "sunlight_absorbed_by_an_opaque_piece_percent": 31, "daylight_through_a_10_nm_film_percent": 21, "width_of_hyperbolic_range_eV": 0.0, "absorption_of_a_small_sphere_in_water_um2_per_um3": {"400 to 700 nm": 16, "700 to 1350 nm": 3.6}, "mean_interband_ε2_from_800_to_2500_nm": 55}, "ground_state": {"method": "r²SCAN", "program": "dft", "energy_above_hull_meV_per_atom": 31, "magnetic_order": "none"}, "notes_on_the_results": {"notes": ["The free electrons' plasma energy is 2.42 eV (2.7 along b, 2.5 at 59° from c and 2.1 at 29° from a). The plasmon is given for light polarised in the direction in which the crystal conducts best. That polarisation's ε₁ first rises through zero at 0.88 eV, but with an ε₂ of 58 that is too damped to count as a plasmon. The lowest zero that is sharp, or has little loss, is the plasmon at 10.56 eV.", "For light polarised in the direction in which the crystal conducts best, the ε₂ of the transitions between bands is already over 1 at 0.3 eV, the lowest energy that is looked at, so no onset is given. A clear window, in which it stays under 1 just above the plasmon, is looked for only where the plasmon lies under 5 eV.", "The absorption of a small sphere of it in water has no strong, clear peak between 0.5 and 5 eV, but rises to 130 μm² per μm³ by 5 eV. The sphere's plasmon needs ε₁ near −3.5 and a small ε₂.", "From 0.3 eV, the lowest energy that is looked at, to 0.42 eV, ε₁ is negative for one polarisation and positive for another. But to count as hyperbolic it has to be larger in size than ε₂ in both, and no such range is 0.05 eV wide. Within that stretch it comes nearest at 0.30 eV, where ε is −48 + 178i along b and 18 + 183i at 21° from a."]}, "run_times": {"this_property": ["r²SCAN single point with independent-particle optics (11 atoms, 200 k-points, 100-point k-mesh for the optics, 254 bands, k·p interpolation between the k-points): 1.7 min on 16 vCPUs (AMD EPYC)."]}}